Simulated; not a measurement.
{"formula": "Pr2(HPO3)3·H2O", "space_group": "P2_1/c", "property": "point defect", "of": {"defect": "C on O's site", "site": ["O", "4e", 0.3447, 0.1165, 0.7973]}, "method": {"name": "HSE06 supercell at one k-point, with the atoms held where r²SCAN left them after a search in PBEsol, and corrected for its size", "program": "VASP 6.6.1, with our DFT code for the band gap and the permittivities, and pydefect 0.10.1 for the correction", "known_error": "Only two deep acceptors' levels were checked, which were 0.06 and 0.13 eV deeper than measured."}, "notes": ["The remaining notes are on the crystal's structure and ground state.", "Pr is calculated as trivalent, with its 4f electrons held in the core, so their moment and levels are left out. Its PAW file is pslibrary's, regenerated with an added f projector that was set by agreement with VASP.", "The gap in r²SCAN is usually too narrow, but the 4f levels that are left out, above all Pr's and Tb's, can really lie inside a wide gap, and make the real one narrower still."], "caution": "Some of these results are doubtful; see the notes after them.", "structure": {"cell": {"a": 9.634, "b": 8.048, "c": 13.611, "beta": 113.51}, "sites": [["Pr", "4e", 0.0903, 0.2129, 0.4619], ["Pr", "4e", 0.317, 0.0791, 0.2676], ["H", "4e", 0.1439, 0.7453, 0.3339], ["H", "4e", 0.2784, 0.0713, 0.8298], ["H", "4e", 0.3053, 0.7294, 0.5213], ["H", "4e", 0.3603, 0.0307, 0.7515], ["H", "4e", 0.5026, 0.6077, 0.4794], ["P", "4e", 0.0446, 0.6159, 0.3289], ["P", "4e", 0.2678, 0.6953, 0.1001], ["P", "4e", 0.4447, 0.2489, 0.0542], ["O", "4e", 0.0571, 0.1682, 0.1142], ["O", "4e", 0.0609, 0.0885, 0.2895], ["O", "4e", 0.1398, 0.0362, 0.8797], ["O", "4e", 0.1444, 0.5641, 0.0446], ["O", "4e", 0.1924, 0.6718, 0.6435], ["O", "4e", 0.3362, 0.1894, 0.1052], ["O", "4e", 0.3447, 0.1165, 0.7973], ["O", "4e", 0.3431, 0.1557, 0.4529], ["O", "4e", 0.4115, 0.6185, 0.181], ["O", "4e", 0.4179, 0.6597, 0.8707]], "relaxed_in": "r²SCAN", "starting_structure": "a measured one from the Crystallography Open Database"}, "values": {"host_band_gap_eV": 7.43, "stable_charges": null, "transition_levels": [{"charges": "+4/+1", "above_valence_band_eV": null, "below_conduction_band_eV": null}, {"charges": "+1/0", "above_valence_band_eV": 3.09, "below_conduction_band_eV": 4.34}, {"charges": "0/-2", "above_valence_band_eV": 4.6, "below_conduction_band_eV": 2.83}]}, "ground_state": {"method": "r²SCAN", "program": "our DFT code", "energy_above_hull_meV_per_atom": 29, "magnetic_order_without_4f_moments": "none"}, "notes_on_the_results": {"notes": ["Charges from +4 to −2 were calculated, in a supercell of 160 atoms whose images lie 12.6 Å apart. There, at one mean-value k-point, away from Γ, VASP relaxed 23 defect structures with PBEsol, and then, with r²SCAN, the best at each charge that the defect held. A relaxation stops, often at its first step in the second functional, once it is predicted to gain under 4 meV more in the first or 8 meV in the second, and that gain is counted. One that runs out of steps may have up to 50 meV left. The size correction (after Kumagai and Oba) uses a static permittivity of 6.5 to 7.5 by axis. Of three sites it is on the one that is lowest at a charge of −2, by 1.22 and 1.60 eV in PBEsol. Its other charges were started only there, and on another site its levels may differ. Of the ten sites that O has, only three were calculated.", "VASP then ran HSE06 on seven of the defect's structures and on the perfect cell, with the atoms held. Those are the states that were stable in r²SCAN or might become so, and the hybrid hasn't tested any other charge. The valence-band top is the perfect cell's highest level, moved by r²SCAN's step from its k-point to the true top, and the gap of 7.4 eV is HSE06's by our DFT code. The 4f electrons of Pr are held in the core, so any band edge, level or trapping that they would bring is left out.", "The study in r²SCAN has these doubts. The closed shell at a charge of +2 came out unstable beside a stable open one, from whose structure it wasn't started. So a lower form or spin of it may have been missed, and its energy and levels aren't settled. The hybrid ran only on its structures, so a level beside a charge of +2 isn't settled here either.", "As the Fermi level rises through the gap, the defect's charge seems to go from +4 to +1, then 0, then −2. (+4/+1) isn't settled, and came out 2.26 eV above the valence-band top and 5.17 eV below the conduction-band bottom. It takes more than one electron at once (negative U), and there the charge +3 lies 0.54 eV higher and +2 lies 0.76 eV higher. (+1/0) lies 3.09 eV above the valence-band top and 4.34 eV below the conduction-band bottom. (0/−2) lies 4.60 eV above the valence-band top and 2.83 eV below the conduction-band bottom. It takes more than one electron at once (negative U), and there the charge −1 lies 0.64 eV higher.", "Counting from the valence-band top, the study from r²SCAN's energies, in the same gap, has (+4/+1) at 2.09 eV; (+1/0) at 3.09 eV; (0/−2) at 4.62 eV. Not all of that study's levels are settled.", "At a charge of −2, it has 2 H at 1.08 Å and 1 P at 1.72 Å, where O had 2 H at 0.98 Å, and lies 1.3 Å off the site, and one H atom has moved 1.9 Å off its site. At a charge of 0, it has 2 H at 1.09 Å, where O had 2 H at 0.98 Å, and lies 1.0 Å off the site, and one H atom has moved 1.7 Å off its site. At a charge of +1, with one unpaired electron and 79% of the atoms' spin on one C, it has 2 H at 1.08 Å, where O had 2 H at 0.98 Å, and lies 1.1 Å off the site, and one H atom has moved 1.5 Å off its site. At a charge of +4, it has 1 H at 1.09 Å and 1 O at 1.21 Å, where O had 2 H at 0.98 Å, and lies 1.2 Å off the site, and one H atom has moved 2.1 Å away from the defect's site.", "No charge more positive than +4 was calculated, though it may reach one, so a level may be missing. Only the nearest neighbours are listed, so longer bonds may be left out.", "HSE06 often makes so wide a gap too narrow, by a few tenths of an eV or, in the widest, by over 2 eV, so levels may lie further from one edge or both than is given, and one just inside the true gap may be missed."]}, "run_times": {"this_property": ["Our DFT code, r²SCAN single point (80 atoms, 12 k-points): 16 s on 16 vCPUs (Intel Xeon).", "Our DFT code, HSE06 single point with band energies (80 atoms, 9 k-points, bands at 2 k-points): 4.7 min on 32 vCPUs (Intel Xeon).", "Our DFT code, r²SCAN single point with band energies (80 atoms, 24 k-points, bands at 4 k-points): 43 s on 16 vCPUs (Intel Xeon).", "Our DFT code, r²SCAN DFPT Γ-point phonons, permittivity and Born charges with their ground state (80 atoms, 12 k-points): 75 min on 16 vCPUs (AMD EPYC).", "pydefect, finite-size charge corrections, 33 runs: 2 to 4 s each on 4 vCPUs, summing to 89 s.", "Its runs, timed or not, include those on the perfect crystal, and the semilocal search for the defect's structures."]}}